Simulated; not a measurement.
{"formula": "C14H8N6O4Pb", "space_group": "P2_12_12", "property": "orbital make-up of the electronic states", "method": {"name": "r²SCAN+rVV10, with Löwdin's projections of the states", "program": "our DFT code", "known_error": "In our tests on 61 crystals, our DFT code and VASP agreed within 0.05 eV on a centre and 1 point on a share nine times in ten, but another choice of orbitals often changes a share by 10 to 60% of itself, and typically moves a centre by 0.1 eV, or by 0.3 for an early metal's d and 0.7 for a metal's p."}, "notes": ["Our DFT code projects the states on free atoms' orbitals, made orthogonal by Löwdin's method, and our own script averages over energy, so counts and shares are approximate.", "A shell's centre is the mean energy of the middle 80% of its filled states, over all its element's atoms, and its marks are the means around their 10% and 90% points. Its count includes its share of the bonds, so a formally empty shell has one too.", "What a shell has below the lowest energy that is counted, as in the 2s bands of N, O and F, is left out, so its count can be short.", "Energies are from the valence-band top, and states are counted down to −12 eV, or −17 for Pb 6s. A shell may have gaps between its marks, so its centre is a mean and needn't be a level. Weight in a distant band can pull a mark far out, and the centre too.", "The shares of the highest filled and the lowest empty state are means over any states that are degenerate with them. Those within 0.3 eV can differ, since a flatter band nearby can outweigh that state.", "The rest of the states lies in shells that aren't named, such as most elements' outer s, or in no orbital, as between the atoms.", "These states are calculated without spin–orbit coupling, which would split Pb 6p.", "The remaining notes are on the crystal's structure and ground state.", "The gap in r²SCAN+rVV10 is typically 20 to 30% too narrow, by our tests."], "structure": {"cell": {"a": 11.729, "b": 15.03, "c": 3.647}, "sites": [["Pb", "2a", 0, 0, 0.1686], ["C", "4c", 0.078, 0.3842, 1.0055], ["C", "4c", 0.0795, 0.2225, 0.1431], ["C", "4c", 0.1343, 0.3047, 0.1438], ["C", "4c", 0.1943, 0.8953, 0.7457], ["C", "4c", 0.203, 0.7327, 0.5902], ["C", "4c", 0.2356, 0.1543, 0.3993], ["C", "4c", 0.2464, 0.3101, 0.2762], ["O", "4c", 0.0225, 0.6143, 0.8947], ["O", "4c", 0.0884, 0.9008, 0.643], ["N", "4c", 0.1289, 0.1488, 0.2662], ["N", "4c", 0.1443, 0.4579, 1.0032], ["N", "4c", 0.2448, 0.9657, 0.8848], ["H", "4c", -0.0058, 0.2164, 0.0307], ["H", "4c", 0.1056, 0.5171, 0.9298], ["H", "4c", 0.1166, 0.7327, 0.488], ["H", "4c", 0.2283, 0.5928, 0.4983]], "relaxed_in": "r²SCAN+rVV10", "starting_structure": "a measured one from the Crystallography Open Database"}, "values": {"filled_shells": {"Pb 6s": {"electrons_per_atom": 1.9, "centre_eV": -6.01, "lower_mark_eV": -8.9, "upper_mark_eV": -1.1}, "Pb 6p": {"electrons_per_atom": 0.9, "centre_eV": -3.91, "lower_mark_eV": -7.8, "upper_mark_eV": -1.4}, "C 2p": {"electrons_per_atom": 2.3, "centre_eV": -5.57, "lower_mark_eV": -9.3, "upper_mark_eV": -1.9}, "O 2p": {"electrons_per_atom": 4.7, "centre_eV": -3.54, "lower_mark_eV": -7.3, "upper_mark_eV": -0.7}, "N 2p": {"electrons_per_atom": 3.3, "centre_eV": -4.83, "lower_mark_eV": -9.9, "upper_mark_eV": -0.8}, "H 1s": {"electrons_per_atom": 0.6, "centre_eV": -6.64, "lower_mark_eV": -9.8, "upper_mark_eV": -3.6}}, "shares_within_0.3_eV_of_the_valence_band_top_percent": {"N 2p": 42, "O 2p": 39, "C 2p": 13, "Pb 6s": 2, "Pb 6p": 1, "the rest": 2}, "shares_within_0.3_eV_of_the_conduction_band_bottom_percent": {"C 2p": 53, "N 2p": 35, "Pb 6p": 4, "O 2p": 3, "the rest": 4}, "shares_of_the_highest_filled_state_percent": {"N 2p": 43, "O 2p": 42, "C 2p": 9, "Pb 6s": 3, "the rest": 2}, "shares_of_the_lowest_empty_state_percent": {"C 2p": 51, "N 2p": 35, "Pb 6p": 7, "O 2p": 2, "the rest": 4}}, "ground_state": {"method": "r²SCAN+rVV10", "program": "our DFT code", "energy_above_hull_meV_per_atom": 237, "magnetic_order": "none"}, "run_times": {"this_property": ["Our DFT code, r²SCAN+rVV10 single point with density of states (66 atoms, 63 k-points, 300-point k-mesh for the density of states): 3.5 min on 16 vCPUs (AMD EPYC)."]}}